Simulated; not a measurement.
{"formula": "Sc6GeTe5", "space_group": "C2/m", "property": "optical response and colour of a metal", "method": {"name": "r²SCAN", "program": "dft", "known_error": "In our tests on 21 metals, its reflectance near 633 nm missed the measured one by 4 percentage points in the median, but by 19 to 28 in copper, TiN and AuAl₂, and in an earlier test by 38 in VN."}, "notes": ["The spectrum is that of independent particles, without local fields or spin–orbit coupling. The free electrons' damping isn't calculated, but taken as 0.1 eV. The transitions between bands are smeared by 0.1 eV, and their lifetimes, which would smooth peaks and dips, are left out.", "A reflectance is a flat surface's at normal incidence, and the colour is that of its mirror reflection in daylight. They and ε are means over polarisations. The film is free-standing and has that mean ε, and the sunlight is AM1.5G. The sphere is far smaller than the wavelength, and a value for a range is a mean over photon energy. The dip is the lowest clear local minimum from 390 to 750 nm, and its place is only rough.", "The lowest plasmon is taken as the first energy at which ε₁ rises through zero with an ε₂ under 2, or under 5 if that zero is sharp. The strongest peak of energy loss can lie far higher. Over 8 eV ε₁ often grazes zero, so the plasmon can be many eV wide, and another zero could have counted. Its energy hasn't been tested against measurement."], "values": {"unscreened_plasma_energy_of_free_electrons_eV": 2.98, "least_unscreened_plasma_energy_over_polarisations_eV": 2.79, "polarisation_of_plasmon_and_onset": "in the direction in which the crystal conducts best", "lowest_plasmon_eV": 16.69, "interband_onset_eV": null, "reflectance_percent": {"450 nm": 31, "550 nm": 32, "633 nm": 28, "650 nm": 27}, "permittivity_at_633_nm": {"ε1": 6.8, "ε2": 5.7}, "dip_in_reflectance": {"wavelength_nm": 700, "reflectance_percent": 25}, "interband_ε2": {"0.5 eV": 39, "0.75 eV": 21, "1 eV": 8.6, "1.25 eV": 6.1, "1.5 eV": 5.2, "2 eV": 5.9, "3 eV": 7.3, "5 eV": 8.7}, "colour_CIELAB": {"L*": 62, "a*": -3, "b*": 0, "C*": 3}, "sunlight_absorbed_by_an_opaque_piece_percent": 62, "daylight_through_a_10_nm_film_percent": 48, "width_of_hyperbolic_range_eV": 0.0, "absorption_of_a_small_sphere_in_water_um2_per_um3": {"400 to 700 nm": 12, "700 to 1350 nm": 13}, "mean_interband_ε2_from_800_to_2500_nm": 14}, "structure": {"cell": {"a": 7.162, "b": 12.394, "c": 7.142, "beta": 109.48}, "sites": [["Sc", "4i", 0.222, 0, 0.7648], ["Sc", "8j", 0.2266, 0.1512, 0.2292], ["Ge", "2a", 0, 0, 0], ["Te", "2d", 0, 0.5, 0.5], ["Te", "4g", 0, 0.335, 0], ["Te", "4h", 0, 0.1746, 0.5]], "relaxed_in": "r²SCAN", "starting_structure": "a calculated one from the Alexandria database"}, "ground_state": {"method": "r²SCAN", "program": "dft", "energy_above_hull_meV_per_atom": 14, "magnetic_order": "none"}, "notes_on_the_results": {"notes": ["The free electrons' plasma energy is 2.98 eV (3.2 at 53° from c, 3.0 along b and 2.8 at 34° from a). The plasmon is given for light polarised in the direction in which the crystal conducts best. That polarisation's ε₁ first rises through zero at 1.26 eV, but with an ε₂ of 6.6 that is too damped to count as a plasmon. The lowest zero that is sharp, or has little loss, is the plasmon at 16.69 eV.", "Up to 8 eV, the mean ε₂ of the transitions between bands has a local peak of 11 at 3.8 eV. For light polarised in the direction in which the crystal conducts best, the ε₂ of the transitions between bands is already over 1 at 0.3 eV, the lowest energy that is looked at, so no onset is given. A clear window, in which it stays under 1 just above the plasmon, is looked for only where the plasmon lies under 5 eV.", "At 633 nm, depending on the polarisation, the reflectance runs from 26 to 29%, a contrast of 3 points.", "Between 0.5 and 5 eV, a small sphere of it in water absorbs with its most prominent peak at 1.25 eV, where its cross-section for each volume is 18 μm² per μm³ and ε is −2.0 + 6.4i for the polarisation that absorbs most. By 5 eV that cross-section has risen further, to 51. The sphere's plasmon needs ε₁ near −3.5 and a small ε₂.", "From 4.96 eV to 5.49 eV, ε₁ is negative for one polarisation and positive for another, and that is the widest of several such stretches. But to count as hyperbolic it has to be larger in size than ε₂ in both, and no such range is 0.05 eV wide. Within that stretch it comes nearest at 5.20 eV, where ε is −0.34 + 7.9i at 5° from a and 0.55 + 8.1i nearly perpendicular to the ab plane."]}, "run_times": {"this_property": ["r²SCAN single point with independent-particle optics (12 atoms, 6×6×6 k-mesh, 113 empty bands): 23 min on 16 vCPUs (AMD EPYC)."]}}